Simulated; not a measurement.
{"formula": "Pd4AuAl", "space_group": "Cmmm", "property": "electric field gradients and quadrupole couplings", "method": {"name": "r²SCAN", "program": "our DFT code", "known_error": "These runs use's own PAW data, which differ from the ground state's."}, "notes": ["The gradients are for atoms at rest. Vzz is the tensor's principal value of largest size. A coupling is the size of eQVzz/h, for the isotope's tabulated quadrupole moment Q (Stone, IAEA, INDC(NDS)-0833, 2021). A site's number counts its element's sites in the structure's order.", "Spin–orbit coupling is left out, which can move the gradients at and beside Au. In our tests it moved some heavy elements' by next to nothing, and Bi's in Bi₂Se₃ by over half."], "caution": "Some of these results are doubtful; see the notes after them.", "structure": {"cell": {"a": 4.053, "b": 11.122, "c": 4.014}, "sites": [["Pd", "4i", 0, 0.3371, 0], ["Pd", "4j", 0, 0.1633, 0.5], ["Au", "2a", 0, 0, 0], ["Al", "2c", 0.5, 0, 0.5]], "relaxed_in": "r²SCAN", "starting_structure": "a calculated one from the Alexandria database"}, "values": {"sites": {"Pd1": {"Vzz_1e21_V_per_m2": -4.04, "asymmetry": 0.35, "isotope": "105Pd", "quadrupole_coupling_size_MHz": 64.5, "highest_NQR_line_MHz": 18.9}, "Pd2": {"Vzz_1e21_V_per_m2": -3.9, "asymmetry": 0.47, "isotope": "105Pd", "quadrupole_coupling_size_MHz": 62.3, "highest_NQR_line_MHz": 18.0}, "Au": {"Vzz_1e21_V_per_m2": -10.2, "asymmetry": 0.07, "Vzz_axis": "along b", "isotope": "197Au", "quadrupole_coupling_size_MHz": 135, "highest_NQR_line_MHz": 67.4}, "Al": {"Vzz_1e21_V_per_m2": -0.91, "asymmetry": 0.08, "isotope": "27Al", "quadrupole_coupling_size_MHz": 3.24, "highest_NQR_line_MHz": 0.972}}}, "ground_state": {"method": "r²SCAN", "program": "our DFT code", "energy_above_hull_meV_per_atom": 53, "magnetic_order": "none"}, "notes_on_the_results": {"notes": ["By Löwdin's projections in our DFT code, Au's d orbitals hold 9.65 electrons, and dxy + dx²−y² − (dxz + dyz)/2 − dz² is −0.04, with z along the axis of Vzz. These counts move charge from anions to cations, so they compare only between sites with like neighbours, and to about 0.03 electron. A positive imbalance makes Vzz more positive, but uneven p orbitals, which aren't counted, often outweigh it.", "The gradient at Pd1 and Pd2 is what is left of large parts that cancel. In our repeats of gradients over 0.3 × 10²¹ V/m² that passed our other checks, our DFT code's and VASP's sizes differed by over a quarter at 3 of 36 sites of Pd.", "The gradient at Au is less sure than the known error says. Those of linear gold(I) were 11 to 38% too small, and those of square-planar gold(III) up to 1.9 mm/s off, most of all where the measured one is near zero.", "At Pd1, Pd2 and Al, a coarser mesh of k-points may change the gradient by up to a quarter, or by 0.04 × 10²¹ V/m² where it is small."]}, "run_times": {"this_property": ["Our DFT code, r²SCAN single point with electric field gradients (6 atoms, 4,500 k-points): 1.8 min on 4 vCPUs (Intel Xeon).", "Our DFT code, r²SCAN single point with electric field gradients on a coarser k-mesh as a check (6 atoms, 2,112 k-points): 55 s on 4 vCPUs (Intel Xeon).", "Our DFT code, r²SCAN single point (6 atoms, 972 k-points): 33 s on 4 vCPUs (Intel Xeon).", "Together these used 13 vCPU-minutes."]}}